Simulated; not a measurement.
{"formula": "SrMgIn2", "space_group": "Cmcm", "property": "orbital make-up of the electronic states", "method": {"name": "r²SCAN, with Löwdin's projections of the states", "program": "our DFT code", "known_error": "In our tests on 61 crystals, our DFT code and VASP agreed within 0.05 eV on a centre and 1 point on a share nine times in ten, but another choice of orbitals often changes a share by 10 to 60% of itself, and typically moves a centre by 0.1 eV, or by 0.3 for an early metal's d and 0.7 for a metal's p."}, "notes": ["Our DFT code projects the states on free atoms' orbitals, made orthogonal by Löwdin's method, and our own script averages over energy, so counts and shares are approximate.", "A shell's centre is the mean energy of the middle 80% of its filled states, over all its element's atoms, and its marks are the means around their 10% and 90% points. Its count includes its share of the bonds, so a formally empty shell has one too.", "Energies are from the Fermi level, and states are counted down to −17 eV. A shell may have gaps between its marks, so its centre is a mean and needn't be a level. Weight in a distant band can pull a mark far out, and the centre too.", "Densities of states are of both spins, and are converged to about 5%, except beside narrow peaks and in dips. Those at the Fermi level are averaged over about 0.1 eV, so beside a steep edge they take in its tail.", "The rest of the states lies in shells that aren't named, such as most elements' outer s, or in no orbital, as between the atoms. Most metals' empty p shells aren't projected on, so their neighbours' counts and shares take in part of that weight.", "The empty d shell of Sr is projected on for the shares, and not for the counts.", "The d shell of Sr is wide enough to take in part of the neighbours' states, so its weight at the Fermi level can be too high.", "These states are calculated without spin–orbit coupling, which would split In 5p."], "structure": {"cell": {"a": 5.063, "b": 11.961, "c": 7.47}, "sites": [["Sr", "4c", 0, 0.0899, 0.25], ["Mg", "4c", 0, 0.7943, 0.25], ["In", "8f", 0, 0.3785, 0.0535]], "relaxed_in": "r²SCAN", "starting_structure": "a calculated one from the Alexandria database"}, "values": {"filled_shells": {"In 5s": {"electrons_per_atom": 1.4, "centre_eV": -5.47, "lower_mark_eV": -7.5, "upper_mark_eV": -2.0}, "In 5p": {"electrons_per_atom": 2.8, "centre_eV": -2.09, "lower_mark_eV": -5.4, "upper_mark_eV": -0.5}}, "states_at_the_fermi_level_per_eV_per_atom": 0.4, "mean_states_per_eV_per_atom_in_ranges_from_the_fermi_level": {"−1.5 to 0 eV": 0.52, "−0.3 to 0 eV": 0.41, "0 to 0.3 eV": 0.4, "0 to 1.5 eV": 0.41}, "shares_at_the_fermi_level_percent": {"In 5p": 53, "Sr 4d": 29, "In 5s": 9, "the rest": 9}, "states_at_the_fermi_level_per_eV_per_atom_of_its_element": {"Sr 4d": 0.47, "In 5s": 0.07, "In 5p": 0.42}}, "ground_state": {"method": "r²SCAN", "program": "our DFT code", "energy_above_hull_meV_per_atom": 53, "magnetic_order": "none"}, "notes_on_the_results": {"notes": ["Within 1.5 eV of the Fermi level the density of states, per eV and atom and averaged over about 0.1 eV, is highest (0.67) at −0.85 eV. It stays above half of that from −1.93 to −0.53 eV, which reaches beyond those 1.5 eV. Within 1.5 eV of the Fermi level it is lowest (0.29) at +1.10 eV.", "The remaining notes are on the crystal's structure and ground state.", "Another structure of this formula, one from Alexandria in space group Pnma, lies 27 meV per atom below the crystal."]}, "run_times": {"this_property": ["Our DFT code, r²SCAN single point with density of states, 2 runs (8 atoms, 320 k-points, 1,764-point k-mesh for the density of states): 21 to 38 s each on 16 vCPUs.", "Of these, the runs added for the analysis of the shells (methods run: r²SCAN) used 10 vCPU-minutes.", "Of these, the runs added for the analysis of the Fermi level (methods run: r²SCAN) used 5.6 vCPU-minutes.", "A calculation may also rest on runs that weren't added for it."]}}